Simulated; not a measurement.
{"formula": "Sc6Mn2Zn", "space_group": "Immm", "property": "magnetic ground state among collinear orders", "method": {"name": "r²SCAN", "program": "dft", "known_error": "On metals of V to Ni other than oxides and halides in our tests, it told rightly whether a magnet has a net moment or is an antiferromagnet in 82 of 96, made strong magnets' net moments 14% too large on average, and gave moments to 13 of 22 that have no magnetic order. Its competing phases and elements may have used any of our builds. Put on one zero, their energies agreed within 0.13 meV per atom in nine of ten, but about one magnetic run in fifty ended in another state."}, "notes": ["The moments are spins alone, and a site's is that within a sphere whose radius is about 0.4 of its atom's shortest bond.", "A label such as Sc1 counts that element's sites, in the structure's order.", "Moments that are too large can reverse the polarisation's sign, as they do in iron.", "In our tests r²SCAN made most magnetic metals' net moments too large, a few by over half. A weak moment can be several times too large, and even a large one may not be real."], "caution": "Some of these results are doubtful; see the notes after them.", "structure": {"cell": {"a": 8.852, "b": 9.251, "c": 9.234}, "sites": [["Sc", "8l", 0, 0.2142, 0.1747], ["Sc", "8m", 0.3045, 0, 0.2504], ["Sc", "8n", 0.3229, 0.2706, 0], ["Mn", "4e", 0.1454, 0, 0], ["Mn", "4i", 0, 0, 0.3664], ["Zn", "2b", 0, 0.5, 0.5], ["Zn", "2d", 0.5, 0, 0.5]], "relaxed_in": "r²SCAN", "starting_structure": "a calculated one from the Alexandria database"}, "values": {"magnetic_order": "ferromagnetic", "kind_of_order_is_decided_in_this_method": true, "net_moment_μB_per_formula_unit": 4.19, "magnetisation_T": 0.26, "site_moments_μB": {"Sc1": -0.26, "Sc2": -0.09, "Sc3": -0.35, "Mn1": 3.29, "Mn2": 3.22}, "spin_polarisation_at_fermi_level_percent": -9, "list_of_orders": [{"order": "parallel spins", "energy_meV_per_magnetic_atom": 0}, {"order": "spins opposed in none of the Mn2–Mn2 pairs at 2.47 Å, none of the Mn1–Mn1 pairs at 2.57 Å, half of the Mn1–Mn2 pairs at 5.72 Å and none of the Mn1–Mn1 pairs at 6.28 Å", "energy_meV_per_magnetic_atom": 23}, {"order": "spins opposed in none of the Mn2–Mn2 pairs at 2.47 Å, all of the Mn1–Mn1 pairs at 2.57 Å, none of the Mn1–Mn2 pairs at 5.72 Å and none of the Mn1–Mn1 pairs at 6.28 Å", "energy_meV_per_magnetic_atom": 34}, {"order": "spins opposed in all of the Mn2–Mn2 pairs at 2.47 Å, none of the Mn1–Mn1 pairs at 2.57 Å, half of the Mn1–Mn2 pairs at 5.72 Å and none of the Mn1–Mn1 pairs at 6.28 Å", "energy_meV_per_magnetic_atom": 52}]}, "ground_state": {"method": "r²SCAN", "program": "dft", "energy_above_hull_meV_per_atom": 77}, "notes_on_the_results": {"notes": ["By their coarse meshes of k-points, the list's energies can be several meV off.", "The polarisation is averaged over about 0.1 eV, and is negative since it favours the minority spin.", "The opposed moments on Sc are too small to count in the order's name, and over 0.5 μB they would make it ferrimagnetic.", "This is the lowest state found from 19 collinear starts. The list's distances and energies, per Mn, are from rougher runs with fewer k-points, on the structure relaxed from parallel spins. With the two compared states relaxed and with the full k-points, the best other state (spins opposed in none of the Mn2–Mn2 pairs at 2.47 Å, all of Mn1–Mn1 at 2.57 Å, none of Mn1–Mn2 at 5.72 Å and none of Mn1–Mn1 at 6.28 Å) lies 16.8 meV per Mn higher. The list leaves out further states, from +35 up."]}}